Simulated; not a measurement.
{"formula": "MgZrTi2C", "space_group": "P4/mmm", "property": "plasma frequency and Fermi velocity", "method": {"name": "r²SCAN", "program": "The DFT code and BoltzTraP2 26.3.1", "known_error": "In our tests on 28 metals, its plasma frequencies missed the measured ones by 13% in the median and were mostly too high, most of all in the magnets Fe and FeSn, at 1.7 and 2.6 times the measured."}, "notes": ["BoltzTraP2 interpolated the bands from 11408 irreducible k-points. The sums over the Fermi surface are at 300 K, without spin–orbit coupling, averaged over magnetic domains. The plasma frequency is Drude's, unscreened. All electrons are taken to have one mean free path λ, which isn't calculated. Correlations that make electrons heavier are left out.", "These are the figures of the magnetic order that is given, and can change much with that order."], "caution": "Some of these results are doubtful; see the notes after them.", "values": {"plasma_frequency_eV": 1.75, "rms_fermi_velocity_1e5_m_per_s": 2.48, "resistivity_times_mean_free_path_1e-16_ohm_m2": 44.8, "lowest_plasma_frequency_eV": 1.67, "highest_plasma_frequency_eV": 1.91, "resistivity_times_mean_free_path_along_best_axis_1e-16_ohm_m2": 39.7, "resistivity_times_mean_free_path_along_worst_axis_1e-16_ohm_m2": 47.8}, "structure": {"cell": {"a": 4.282, "c": 4.556}, "sites": [["Mg", "1a", 0, 0, 0], ["Zr", "1c", 0.5, 0.5, 0], ["Ti", "2e", 0, 0.5, 0.5], ["C", "1d", 0.5, 0.5, 0.5]], "relaxed_in": "r²SCAN", "starting_structure": "a calculated one from the Alexandria database"}, "ground_state": {"method": "r²SCAN", "program": "dft", "energy_above_hull_meV_per_atom": 88, "magnetic_order": "antiferromagnetic"}, "notes_on_the_results": {"notes": ["The plasma frequency is 1.67 eV in the ab plane and 1.91 along c, with a root mean square of 1.75. On their own k-mesh, these sums have 0.32 states per eV and atom at the Fermi level.", "The resistivity times λ is 47.8 × 10⁻¹⁶ Ω m² in the ab plane and 39.7 along c, with a harmonic mean of 44.8.", "These figures aren't quite converged: between the two densest k-meshes that were used, the lowest, the middle and the highest plasma frequency differ by 0.01, 0.07 and 0.08 eV, and their root mean square by 3%.", "The remaining notes are on the crystal's structure and ground state.", "Only some starts reach its moments, and DFT often gives such a metal moments that the real one lacks, so this one's may not be real.", "In its magnetic order, a distortion strains the crystal by up to 0.2%, which is averaged out in the structure that is given."]}, "run_times": {"this_property": ["r²SCAN single point with band energies, 27 runs (10 atoms, 8×8×8 k-mesh, spin-polarised): from 26 s (bands at 950 k-points) to 67 s (bands at 951 k-points) on 16 vCPUs, summing to 20 min.", "BoltzTraP2, band interpolation and Boltzmann transport, 4 runs (10 atoms): from 5 s (12 bands, 206 irreducible k-points) to 10 s (10 bands, 1,269 irreducible k-points) on 4 vCPUs (AMD EPYC), summing to 27 s.", "BoltzTraP2, band interpolation and Boltzmann transport, 2 runs (10 atoms, 12 bands): 55 s (4,096 irreducible k-points) and 7.4 min (11,408 irreducible k-points) on 32 vCPUs (Intel Xeon).", "Together these used 9.7 vCPU-hours."]}}